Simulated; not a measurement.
{"material": "amorphous Al₂Si₂O₇ on GaN", "family": "amorphous insulators on GaN and silicon carbide", "design": {"channel": "GaN", "host": "Si", "guest": "Al", "share": 0.5, "nitrogen": 0}, "what": "one periodic stack of amorphous Al₂Si₂O₇ and GaN(0001), with two interfaces", "formula": "Al22Ga120H18N120O86Si22", "method": "Quenched from the melt with the learned potential PET-MAD, and partly relaxed in r²SCAN with the channel's inner planes held. The barriers use this stack's line-up, HSE06 edges for the channel, and dielectric-dependent PBE0 edges for the vibrating glass. The channel is two mirrored halves, whose backs are capped with hydrogen and face each other across a gap.", "check_against_measurements": {"summary": "Barriers for holes were compared with 18 photoemission values from three groups, mostly of simple oxides on GaN. A change of insulator within one group's values was 0.63 eV off, against 1.03 eV for predicting no change, but among the metal oxides alone it was hardly better than predicting no change. Barriers for electrons failed the same check (1.6 eV off, no better than no change), and oxynitrides, the interface's own dipole and the other properties are unchecked.", "properties": {"barrier for holes": {"bar": "missed, with an error in a change of 0.63 eV, where 0.5 was allowed and predicting no change gives 1.03", "least_change_taken_as_resolved": "0.65 eV"}}, "failed": {"barrier for electrons": "an error in a change of 1.63 eV, against a bar of 0.50 and 1.60 for predicting no change"}}, "known_limit": "Against 12 measured cases on GaN and SiC, ten of this method's conduction edges were within about 0.8 eV, as often high as low. MgO's was about 3 eV too low, and that of an oxide of Al and Ti 1.5 eV too high. So a change in the barrier for electrons between insulators was no better than predicting none.", "caveats": ["By our own rule, a cell is partly crystallised if its cations' strongest Bragg peak is over half a perfect crystal's. Glassy ones have 0.15 to 0.4 of it, and some lie between.", "The hybrid's gaps of these glasses can miss those of real films by about 2 eV either way. Silica's is 9.9 eV against a measured 8.9 (Afanas'ev and Stesmans, 2000), and MgO's barriers on GaN are 2.3 eV for holes and 0.1 for electrons, against a measured 1.2 and 2.8 (Supardan and colleagues, 2019)."], "against_photoemission": "This very pair wasn't compared. In the check's Al₂O₃ on GaN, the insulator's conduction edge over the channel's valence edge is 0.13 eV above the median of 3 series of measurements (whose values span 0.8 eV), and the barrier for holes is within 0.1 eV of the median of 2 series of measurements (whose values span 0.8 eV). In the check's Al₀.₆₄Ti₀.₃₆O₁.₆₈ on GaN, the insulator's conduction edge over the channel's valence edge is 1.55 eV above one group's measured value, and the barrier for holes is 0.66 eV above one group's measured value. In the check's SiO₂ on GaN, the barrier for holes is within 0.1 eV of the median of 2 series of measurements (whose values span 1.2 eV). This design may miss by another amount.", "quench_ps": 13.8, "partly_crystallised": false, "strongest_bragg_peak_of_the_cations": 0.239, "barriers_ev": {"electrons": 3.934, "holes": 1.466}, "r2scan_gap_at_one_k_point_ev": 1.193, "largest_force_left_ev_angstrom": 0.052, "structure_from_learned_potential": {"lattice_angstrom": [[9.567, 5.524, 0.0], [-9.567, 5.524, 0.0], [0.0, 0.0, 47.35]], "sites_fractional": [["Ga", 0.9971, 0.5031, 0.5887], ["Ga", 0.1641, 0.8338, 0.5876], ["Ga", 0.9939, 0.0004, 0.5928], ["Ga", 0.1613, 0.3355, 0.5914], ["Ga", 0.3312, 0.6673, 0.5918], ["Ga", 0.3257, 0.167, 0.5921], ["Ga", 0.4928, 0.4991, 0.5961], ["Ga", 0.665, 0.8346, 0.592], ["Ga", 0.5026, 0.0091, 0.5913], ["Ga", 0.6675, 0.3354, 0.5948], ["Ga", 0.8291, 0.669, 0.5946], ["Ga", 0.8325, 0.1721, 0.5931], ["N", 0.1674, 0.6675, 0.577], ["N", 0.3319, 0.0039, 0.5782], ["N", 0.161, 0.1681, 0.5792], ["N", 0.3317, 0.502, 0.5793], ["N", 0.4964, 0.8362, 0.5802], ["N", 0.4965, 0.3339, 0.5814], ["N", 0.6589, 0.6616, 0.5796], ["N", 0.8297, 0.0047, 0.5785], ["N", 0.6672, 0.1726, 0.5785], ["N", 0.8299, 0.5041, 0.5794], ["N", 0.9966, 0.8338, 0.5786], ["N", 0.9982, 0.3369, 0.5774], ["Ga", 0.1672, 0.6661, 0.5363], ["Ga", 0.3341, 0.0014, 0.5371], ["Ga", 0.1655, 0.1664, 0.5377], ["Ga", 0.334, 0.5002, 0.5379], ["Ga", 0.5, 0.8338, 0.5379], ["Ga", 0.5002, 0.3342, 0.539], ["Ga", 0.6652, 0.665, 0.5385], ["Ga", 0.833, 0.0012, 0.5378], ["Ga", 0.6678, 0.1684, 0.5378], ["Ga", 0.8318, 0.5007, 0.538], ["Ga", 0.998, 0.833, 0.5375], ["Ga", 0.9995, 0.3329, 0.537], ["N", 0.0, 0.5, 0.5242], ["N", 0.1667, 0.8333, 0.5242], ["N", 0.0, 0.0, 0.5242], ["N", 0.1667, 0.3333, 0.5242], ["N", 0.3333, 0.6667, 0.5242], ["N", 0.3333, 0.1667, 0.5242], ["N", 0.5, 0.5, 0.5242], ["N", 0.6667, 0.8333, 0.5242], ["N", 0.5, 0.0, 0.5242], ["N", 0.6667, 0.3333, 0.5242], ["N", 0.8333, 0.6667, 0.5242], ["N", 0.8333, 0.1667, 0.5242], ["Ga", 0.0, 0.5, 0.4829], ["Ga", 0.1667, 0.8333, 0.4829], ["Ga", 0.0, 0.0, 0.4829], ["Ga", 0.1667, 0.3333, 0.4829], ["Ga", 0.3333, 0.6667, 0.4829], ["Ga", 0.3333, 0.1667, 0.4829], ["Ga", 0.5, 0.5, 0.4829], ["Ga", 0.6667, 0.8333, 0.4829], ["Ga", 0.5, 0.0, 0.4829], ["Ga", 0.6667, 0.3333, 0.4829], ["Ga", 0.8333, 0.6667, 0.4829], ["Ga", 0.8333, 0.1667, 0.4829], ["N", 0.1667, 0.6667, 0.4693], ["N", 0.3333, 1.0, 0.4693], ["N", 0.1667, 0.1667, 0.4693], ["N", 0.3333, 0.5, 0.4693], ["N", 0.5, 0.8333, 0.4693], ["N", 0.5, 0.3333, 0.4693], ["N", 0.6667, 0.6667, 0.4693], ["N", 0.8333, 1.0, 0.4693], ["N", 0.6667, 0.1667, 0.4693], ["N", 0.8333, 0.5, 0.4693], ["N", 0.0, 0.8333, 0.4693], ["N", 1.0, 0.3333, 0.4693], ["Ga", 0.1667, 0.6667, 0.428], ["Ga", 0.3333, 1.0, 0.428], ["Ga", 0.1667, 0.1667, 0.428], ["Ga", 0.3333, 0.5, 0.428], ["Ga", 0.5, 0.8333, 0.428], ["Ga", 0.5, 0.3333, 0.428], ["Ga", 0.6667, 0.6667, 0.428], ["Ga", 0.8333, 1.0, 0.428], ["Ga", 0.6667, 0.1667, 0.428], ["Ga", 0.8333, 0.5, 0.428], ["Ga", 0.0, 0.8333, 0.428], ["Ga", 1.0, 0.3333, 0.428], ["N", 0.0, 0.5, 0.4145], ["N", 0.1667, 0.8333, 0.4145], ["N", 0.0, 0.0, 0.4145], ["N", 0.1667, 0.3333, 0.4145], ["N", 0.3333, 0.6667, 0.4145], ["N", 0.3333, 0.1667, 0.4145], ["N", 0.5, 0.5, 0.4145], ["N", 0.6667, 0.8333, 0.4145], ["N", 0.5, 0.0, 0.4145], ["N", 0.6667, 0.3333, 0.4145], ["N", 0.8333, 0.6667, 0.4145], ["N", 0.8333, 0.1667, 0.4145], ["Ga", 0.0, 0.5, 0.3732], ["Ga", 0.1667, 0.8333, 0.3732], ["Ga", 0.0, 0.0, 0.3732], ["Ga", 0.1667, 0.3333, 0.3732], ["Ga", 0.3333, 0.6667, 0.3732], ["Ga", 0.3333, 0.1667, 0.3732], ["Ga", 0.5, 0.5, 0.3732], ["Ga", 0.6667, 0.8333, 0.3732], ["Ga", 0.5, 0.0, 0.3732], ["Ga", 0.6667, 0.3333, 0.3732], ["Ga", 0.8333, 0.6667, 0.3732], ["Ga", 0.8333, 0.1667, 0.3732], ["N", 0.1667, 0.6667, 0.3596], ["N", 0.3333, 1.0, 0.3596], ["N", 0.1667, 0.1667, 0.3596], ["N", 0.3333, 0.5, 0.3596], ["N", 0.5, 0.8333, 0.3596], ["N", 0.5, 0.3333, 0.3596], ["N", 0.6667, 0.6667, 0.3596], ["N", 0.8333, 1.0, 0.3596], ["N", 0.6667, 0.1667, 0.3596], ["N", 0.8333, 0.5, 0.3596], ["N", 0.0, 0.8333, 0.3596], ["N", 1.0, 0.3333, 0.3596], ["H", 0.3333, 1.0, 0.3381], ["H", 0.1667, 0.1667, 0.3381], ["H", 0.3333, 0.5, 0.3381], ["H", 0.5, 0.8333, 0.3381], ["H", 0.6667, 0.6667, 0.3381], ["H", 0.6667, 0.1667, 0.3381], ["H", 0.8333, 0.5, 0.3381], ["H", 0.0, 0.8333, 0.3381], ["H", 1.0, 0.3333, 0.3381], ["Ga", 0.004, 0.5052, 0.0029], ["Ga", 0.1743, 0.8342, 0.0003], ["Ga", 0.9986, 0.9957, 0.0003], ["Ga", 0.1718, 0.3344, 0.0043], ["Ga", 0.3359, 0.662, 0.0017], ["Ga", 0.333, 0.1652, 0.9994], ["Ga", 0.5096, 0.5062, 0.0032], ["Ga", 0.6696, 0.8362, 0.9983], ["Ga", 0.5073, 0.006, 0.9989], ["Ga", 0.6775, 0.338, 0.9975], ["Ga", 0.8366, 0.6742, 0.9985], ["Ga", 0.842, 0.1733, 0.0008], ["N", 0.1729, 0.6686, 0.0143], ["N", 0.3396, 0.0028, 0.0131], ["N", 0.1666, 0.1632, 0.014], ["N", 0.3379, 0.5005, 0.0161], ["N", 0.5011, 0.8342, 0.0117], ["N", 0.5048, 0.332, 0.0114], ["N", 0.6727, 0.6749, 0.0147], ["N", 0.8357, 0.0025, 0.0134], ["N", 0.6718, 0.1699, 0.0132], ["N", 0.8365, 0.5071, 0.0135], ["N", 0.0092, 0.8358, 0.0133], ["N", 0.008, 0.34, 0.0153], ["Ga", 0.1675, 0.6672, 0.0555], ["Ga", 0.3343, 0.0003, 0.0546], ["Ga", 0.1665, 0.165, 0.0553], ["Ga", 0.334, 0.5005, 0.0564], ["Ga", 0.501, 0.834, 0.0542], ["Ga", 0.501, 0.3324, 0.0541], ["Ga", 0.6685, 0.6689, 0.0552], ["Ga", 0.8335, 0.0001, 0.0546], ["Ga", 0.6672, 0.1674, 0.0544], ["Ga", 0.8327, 0.5012, 0.0546], ["Ga", 0.0009, 0.8332, 0.0546], ["Ga", 0.0005, 0.3339, 0.056], ["N", 0.0, 0.5, 0.0684], ["N", 0.1667, 0.8333, 0.0684], ["N", 0.0, 0.0, 0.0684], ["N", 0.1667, 0.3333, 0.0684], ["N", 0.3333, 0.6667, 0.0684], ["N", 0.3333, 0.1667, 0.0684], ["N", 0.5, 0.5, 0.0684], ["N", 0.6667, 0.8333, 0.0684], ["N", 0.5, 0.0, 0.0684], ["N", 0.6667, 0.3333, 0.0684], ["N", 0.8333, 0.6667, 0.0684], ["N", 0.8333, 0.1667, 0.0684], ["Ga", 0.0, 0.5, 0.1097], ["Ga", 0.1667, 0.8333, 0.1097], ["Ga", 0.0, 0.0, 0.1097], ["Ga", 0.1667, 0.3333, 0.1097], ["Ga", 0.3333, 0.6667, 0.1097], ["Ga", 0.3333, 0.1667, 0.1097], ["Ga", 0.5, 0.5, 0.1097], ["Ga", 0.6667, 0.8333, 0.1097], ["Ga", 0.5, 0.0, 0.1097], ["Ga", 0.6667, 0.3333, 0.1097], ["Ga", 0.8333, 0.6667, 0.1097], ["Ga", 0.8333, 0.1667, 0.1097], ["N", 0.1667, 0.6667, 0.1232], ["N", 0.3333, 1.0, 0.1232], ["N", 0.1667, 0.1667, 0.1232], ["N", 0.3333, 0.5, 0.1232], ["N", 0.5, 0.8333, 0.1232], ["N", 0.5, 0.3333, 0.1232], ["N", 0.6667, 0.6667, 0.1232], ["N", 0.8333, 1.0, 0.1232], ["N", 0.6667, 0.1667, 0.1232], ["N", 0.8333, 0.5, 0.1232], ["N", 0.0, 0.8333, 0.1232], ["N", 1.0, 0.3333, 0.1232], ["Ga", 0.1667, 0.6667, 0.1646], ["Ga", 0.3333, 1.0, 0.1646], ["Ga", 0.1667, 0.1667, 0.1646], ["Ga", 0.3333, 0.5, 0.1646], ["Ga", 0.5, 0.8333, 0.1646], ["Ga", 0.5, 0.3333, 0.1646], ["Ga", 0.6667, 0.6667, 0.1646], ["Ga", 0.8333, 1.0, 0.1646], ["Ga", 0.6667, 0.1667, 0.1646], ["Ga", 0.8333, 0.5, 0.1646], ["Ga", 0.0, 0.8333, 0.1646], ["Ga", 1.0, 0.3333, 0.1646], ["N", 0.0, 0.5, 0.1781], ["N", 0.1667, 0.8333, 0.1781], ["N", 0.0, 0.0, 0.1781], ["N", 0.1667, 0.3333, 0.1781], ["N", 0.3333, 0.6667, 0.1781], ["N", 0.3333, 0.1667, 0.1781], ["N", 0.5, 0.5, 0.1781], ["N", 0.6667, 0.8333, 0.1781], ["N", 0.5, 0.0, 0.1781], ["N", 0.6667, 0.3333, 0.1781], ["N", 0.8333, 0.6667, 0.1781], ["N", 0.8333, 0.1667, 0.1781], ["Ga", 0.0, 0.5, 0.2194], ["Ga", 0.1667, 0.8333, 0.2194], ["Ga", 0.0, 0.0, 0.2194], ["Ga", 0.1667, 0.3333, 0.2194], ["Ga", 0.3333, 0.6667, 0.2194], ["Ga", 0.3333, 0.1667, 0.2194], ["Ga", 0.5, 0.5, 0.2194], ["Ga", 0.6667, 0.8333, 0.2194], ["Ga", 0.5, 0.0, 0.2194], ["Ga", 0.6667, 0.3333, 0.2194], ["Ga", 0.8333, 0.6667, 0.2194], ["Ga", 0.8333, 0.1667, 0.2194], ["N", 0.1667, 0.6667, 0.2329], ["N", 0.3333, 1.0, 0.2329], ["N", 0.1667, 0.1667, 0.2329], ["N", 0.3333, 0.5, 0.2329], ["N", 0.5, 0.8333, 0.2329], ["N", 0.5, 0.3333, 0.2329], ["N", 0.6667, 0.6667, 0.2329], ["N", 0.8333, 1.0, 0.2329], ["N", 0.6667, 0.1667, 0.2329], ["N", 0.8333, 0.5, 0.2329], ["N", 0.0, 0.8333, 0.2329], ["N", 1.0, 0.3333, 0.2329], ["H", 0.3333, 1.0, 0.2545], ["H", 0.1667, 0.1667, 0.2545], ["H", 0.3333, 0.5, 0.2545], ["H", 0.5, 0.8333, 0.2545], ["H", 0.6667, 0.6667, 0.2545], ["H", 0.6667, 0.1667, 0.2545], ["H", 0.8333, 0.5, 0.2545], ["H", 0.0, 0.8333, 0.2545], ["H", 1.0, 0.3333, 0.2545], ["O", 0.8832, 0.0664, 0.7109], ["Si", 0.1633, 0.6694, 0.6425], ["O", 0.1213, 0.8226, 0.7231], ["O", 0.6679, 0.8137, 0.8595], ["Si", 0.3486, 0.4856, 0.9527], ["O", 0.0861, 0.8243, 0.8196], ["O", 0.6484, 0.613, 0.8221], ["O", 0.4563, 0.389, 0.7226], ["O", 0.3691, 0.2471, 0.6759], ["O", 0.0191, 0.2612, 0.8742], ["O", 0.2133, 0.7173, 0.7729], ["Si", 0.4335, 0.9663, 0.8457], ["O", 0.2247, 0.3314, 0.9656], ["Si", 0.875, 0.3644, 0.9497], ["Si", 0.753, 0.9479, 0.6921], ["O", 0.8005, 0.823, 0.9088], ["Si", 0.2313, 0.6566, 0.7441], ["Al", 0.4591, 0.2259, 0.7081], ["O", 0.1164, 0.831, 0.8738], ["O", 0.1706, 0.0928, 0.8787], ["O", 0.7943, 0.5206, 0.7373], ["Al", 0.3156, 0.4348, 0.72], ["Al", 0.0275, 0.5248, 0.6925], ["Si", 0.5146, 0.8756, 0.7293], ["O", 0.363, 0.8243, 0.8645], ["O", 0.9554, 0.584, 0.844], ["Si", 0.7046, 0.3798, 0.6659], ["O", 0.2017, 0.8162, 0.6266], ["Si", 0.9909, 0.249, 0.8388], ["O", 0.4739, 0.8627, 0.9169], ["O", 0.5707, 0.47, 0.7761], ["O", 0.6794, 0.8269, 0.6296], ["O", 0.1079, 0.446, 0.6731], ["O", 0.1567, 0.3039, 0.8292], ["Si", 0.659, 0.1782, 0.7477], ["Al", 0.173, 0.653, 0.9457], ["O", 0.5898, 0.0458, 0.7252], ["O", 0.4983, 0.5422, 0.9663], ["O", 0.4316, 0.4741, 0.6344], ["O", 0.5957, 0.2216, 0.6803], ["O", 0.6144, 0.8378, 0.7107], ["Al", 0.7115, 0.9761, 0.8414], ["O", 0.9926, 0.0117, 0.9604], ["O", 0.6884, 0.8834, 0.9596], ["O", 0.7341, 0.361, 0.9603], ["O", 0.3872, 0.9194, 0.8116], ["Si", 0.324, 0.4091, 0.8334], ["O", 0.5732, 0.2594, 0.7385], ["O", 0.6792, 0.3676, 0.6325], ["O", 0.8437, 0.2284, 0.6294], ["Al", 0.9267, 0.2153, 0.9083], ["O", 0.2182, 0.8196, 0.9618], ["O", 0.6409, 0.4722, 0.6785], ["Si", 0.4401, 0.5245, 0.8908], ["Al", 0.8726, 0.4553, 0.8183], ["O", 0.0899, 0.2093, 0.9188], ["Al", 0.4764, 0.4373, 0.6687], ["O", 0.7682, 0.0711, 0.9155], ["O", 0.8639, 0.4267, 0.6759], ["O", 0.6124, 0.867, 0.8122], ["O", 0.6925, 0.3985, 0.817], ["O", 0.9265, 0.3363, 0.8273], ["O", 0.1467, 0.2932, 0.7213], ["Si", 0.0522, 0.1359, 0.7112], ["O", 0.4036, 0.6429, 0.8862], ["O", 0.7047, 0.0283, 0.671], ["O", 0.297, 0.5574, 0.7402], ["Al", 0.275, 0.4843, 0.652], ["O", 0.2748, 0.1117, 0.6305], ["O", 0.3613, 0.0527, 0.8565], ["O", 0.883, 0.235, 0.9646], ["Al", 0.3226, 0.977, 0.6438], ["Si", 0.0048, 0.7447, 0.8483], ["Al", 0.6132, 0.438, 0.7442], ["Si", 0.5918, 0.4583, 0.8093], ["O", 0.086, 0.04, 0.7316], ["O", 0.8318, 0.7014, 0.6326], ["O", 0.2847, 0.1144, 0.9604], ["O", 0.496, 0.049, 0.6292], ["O", 0.6042, 0.5838, 0.8859], ["O", 0.81, 0.8551, 0.6762], ["Si", 0.3601, 0.7571, 0.8948], ["Si", 0.8952, 0.4693, 0.7508], ["O", 0.0266, 0.5324, 0.6287], ["O", 0.3277, 0.0566, 0.7183], ["O", 0.5015, 0.8339, 0.7615], ["O", 0.5083, 0.0227, 0.9592], ["O", 0.8667, 0.7518, 0.8601], ["Si", 0.1824, 0.9722, 0.7386], ["Al", 0.5356, 0.9398, 0.7905], ["O", 0.1402, 0.6928, 0.6756], ["O", 0.0535, 0.5478, 0.7302], ["O", 0.9634, 0.9764, 0.6305], ["O", 0.2108, 0.6751, 0.9108], ["Al", 0.1632, 0.2386, 0.884], ["O", 0.6006, 0.0429, 0.8478], ["Si", 0.2343, 0.991, 0.8798], ["O", 0.4267, 0.3585, 0.8215], ["Al", 0.575, 0.0627, 0.6643], ["O", 0.3391, 0.7904, 0.7206], ["O", 0.3856, 0.5735, 0.8293], ["O", 0.3011, 0.999, 0.9108], ["Al", 0.2085, 0.8486, 0.7942], ["O", 0.1967, 0.9651, 0.6707], ["O", 0.2959, 0.6445, 0.6344], ["Al", 0.6222, 0.9707, 0.9357], ["Si", 0.7441, 0.7449, 0.879], ["O", 0.098, 0.1377, 0.6773], ["O", 0.3666, 0.4951, 0.6838], ["O", 0.4007, 0.9362, 0.6737], ["Al", 0.3384, 0.9895, 0.9451], ["O", 0.9327, 0.5022, 0.7828], ["O", 0.9181, 0.3641, 0.9177], ["O", 0.8225, 0.2997, 0.7433], ["O", 0.1425, 0.3504, 0.6299], ["Al", 0.5635, 0.7031, 0.8276], ["Al", 0.8283, 0.8572, 0.9444], ["Al", 0.1496, 0.1572, 0.9482], ["O", 0.2937, 0.5983, 0.9613], ["O", 0.0129, 0.5193, 0.9624], ["Al", 0.991, 0.3579, 0.6445], ["O", 0.3654, 0.4491, 0.9206], ["Al", 0.2544, 0.8746, 0.6976], ["Si", 0.2185, 0.1178, 0.6636], ["O", 0.3286, 0.3883, 0.8705], ["Si", 0.8222, 0.8387, 0.6424], ["O", 0.8867, 0.0838, 0.8354], ["O", 0.8347, 0.727, 0.9631], ["O", 0.2207, 0.9757, 0.7708], ["O", 0.6295, 0.1119, 0.7786]]}, "structure_after_r2scan": {"lattice_angstrom": [[9.567, 5.524, 0.0], [-9.567, 5.524, 0.0], [0.0, 0.0, 47.35]], "sites_fractional": [["Ga", 0.9964, 0.4997, 0.5889], ["Ga", 0.1634, 0.8301, 0.5879], ["Ga", 0.9931, 0.9969, 0.5931], ["Ga", 0.16, 0.3324, 0.5918], ["Ga", 0.3305, 0.6639, 0.5922], ["Ga", 0.3246, 0.163, 0.5925], ["Ga", 0.4917, 0.4952, 0.5962], ["Ga", 0.665, 0.8311, 0.5922], ["Ga", 0.5023, 0.006, 0.5915], ["Ga", 0.6664, 0.3323, 0.5946], ["Ga", 0.8283, 0.6655, 0.5944], ["Ga", 0.8317, 0.1689, 0.5933], ["N", 0.1669, 0.6643, 0.5771], ["N", 0.3312, 0.0004, 0.5783], ["N", 0.1605, 0.1652, 0.5794], ["N", 0.3308, 0.499, 0.5795], ["N", 0.4961, 0.833, 0.5803], ["N", 0.4952, 0.3302, 0.5813], ["N", 0.6581, 0.6582, 0.5795], ["N", 0.8294, 0.0016, 0.5786], ["N", 0.6664, 0.1697, 0.5786], ["N", 0.8294, 0.501, 0.5794], ["N", 0.9967, 0.8311, 0.5786], ["N", 0.9973, 0.3341, 0.5774], ["Ga", 0.1672, 0.6659, 0.5365], ["Ga", 0.334, 0.0011, 0.5373], ["Ga", 0.1654, 0.1662, 0.538], ["Ga", 0.3339, 0.4999, 0.5381], ["Ga", 0.4999, 0.8334, 0.5382], ["Ga", 0.4999, 0.3338, 0.5391], ["Ga", 0.6651, 0.6646, 0.5386], ["Ga", 0.833, 0.0009, 0.538], ["Ga", 0.6677, 0.1681, 0.5379], ["Ga", 0.8318, 0.5005, 0.5381], ["Ga", 0.9981, 0.8328, 0.5376], ["Ga", 0.9994, 0.3326, 0.5371], ["N", 0.0, 0.5, 0.5242], ["N", 0.1667, 0.8333, 0.5242], ["N", 0.0, 0.0, 0.5242], ["N", 0.1667, 0.3333, 0.5242], ["N", 0.3333, 0.6667, 0.5242], ["N", 0.3333, 0.1667, 0.5242], ["N", 0.5, 0.5, 0.5242], ["N", 0.6667, 0.8333, 0.5242], ["N", 0.5, 0.0, 0.5242], ["N", 0.6667, 0.3333, 0.5242], ["N", 0.8333, 0.6667, 0.5242], ["N", 0.8333, 0.1667, 0.5242], ["Ga", 0.0, 0.5, 0.4829], ["Ga", 0.1667, 0.8333, 0.4829], ["Ga", 0.0, 0.0, 0.4829], ["Ga", 0.1667, 0.3333, 0.4829], ["Ga", 0.3333, 0.6667, 0.4829], ["Ga", 0.3333, 0.1667, 0.4829], ["Ga", 0.5, 0.5, 0.4829], ["Ga", 0.6667, 0.8333, 0.4829], ["Ga", 0.5, 0.0, 0.4829], ["Ga", 0.6667, 0.3333, 0.4829], ["Ga", 0.8333, 0.6667, 0.4829], ["Ga", 0.8333, 0.1667, 0.4829], ["N", 0.1667, 0.6667, 0.4693], ["N", 0.3333, 1.0, 0.4693], ["N", 0.1667, 0.1667, 0.4693], ["N", 0.3333, 0.5, 0.4693], ["N", 0.5, 0.8333, 0.4693], ["N", 0.5, 0.3333, 0.4693], ["N", 0.6667, 0.6667, 0.4693], ["N", 0.8333, 1.0, 0.4693], ["N", 0.6667, 0.1667, 0.4693], ["N", 0.8333, 0.5, 0.4693], ["N", 0.0, 0.8333, 0.4693], ["N", 1.0, 0.3333, 0.4693], ["Ga", 0.1667, 0.6667, 0.428], ["Ga", 0.3333, 1.0, 0.428], ["Ga", 0.1667, 0.1667, 0.428], ["Ga", 0.3333, 0.5, 0.428], ["Ga", 0.5, 0.8333, 0.428], ["Ga", 0.5, 0.3333, 0.428], ["Ga", 0.6667, 0.6667, 0.428], ["Ga", 0.8333, 1.0, 0.428], ["Ga", 0.6667, 0.1667, 0.428], ["Ga", 0.8333, 0.5, 0.428], ["Ga", 0.0, 0.8333, 0.428], ["Ga", 1.0, 0.3333, 0.428], ["N", 0.0, 0.5, 0.4145], ["N", 0.1667, 0.8333, 0.4145], ["N", 0.0, 0.0, 0.4145], ["N", 0.1667, 0.3333, 0.4145], ["N", 0.3333, 0.6667, 0.4145], ["N", 0.3333, 0.1667, 0.4145], ["N", 0.5, 0.5, 0.4145], ["N", 0.6667, 0.8333, 0.4145], ["N", 0.5, 0.0, 0.4145], ["N", 0.6667, 0.3333, 0.4145], ["N", 0.8333, 0.6667, 0.4145], ["N", 0.8333, 0.1667, 0.4145], ["Ga", 0.0, 0.5, 0.3732], ["Ga", 0.1667, 0.8333, 0.3732], ["Ga", 0.0, 0.0, 0.3732], ["Ga", 0.1667, 0.3333, 0.3732], ["Ga", 0.3333, 0.6667, 0.3732], ["Ga", 0.3333, 0.1667, 0.3732], ["Ga", 0.5, 0.5, 0.3732], ["Ga", 0.6667, 0.8333, 0.3732], ["Ga", 0.5, 0.0, 0.3732], ["Ga", 0.6667, 0.3333, 0.3732], ["Ga", 0.8333, 0.6667, 0.3732], ["Ga", 0.8333, 0.1667, 0.3732], ["N", 0.1667, 0.6667, 0.3596], ["N", 0.3333, 1.0, 0.3596], ["N", 0.1667, 0.1667, 0.3596], ["N", 0.3333, 0.5, 0.3596], ["N", 0.5, 0.8333, 0.3596], ["N", 0.5, 0.3333, 0.3596], ["N", 0.6667, 0.6667, 0.3596], ["N", 0.8333, 1.0, 0.3596], ["N", 0.6667, 0.1667, 0.3596], ["N", 0.8333, 0.5, 0.3596], ["N", 0.0, 0.8333, 0.3596], ["N", 1.0, 0.3333, 0.3596], ["H", 0.3333, 1.0, 0.3381], ["H", 0.1667, 0.1667, 0.3381], ["H", 0.3333, 0.5, 0.3381], ["H", 0.5, 0.8333, 0.3381], ["H", 0.6667, 0.6667, 0.3381], ["H", 0.6667, 0.1667, 0.3381], ["H", 0.8333, 0.5, 0.3381], ["H", 0.0, 0.8333, 0.3381], ["H", 1.0, 0.3333, 0.3381], ["Ga", 0.0028, 0.5036, 0.0024], ["Ga", 0.1732, 0.8328, 1.0], ["Ga", 0.9974, 0.9945, 0.9998], ["Ga", 0.1704, 0.3328, 0.004], ["Ga", 0.3349, 0.6607, 0.0014], ["Ga", 0.3316, 0.1636, 0.999], ["Ga", 0.5082, 0.5051, 0.0029], ["Ga", 0.6686, 0.835, 0.9979], ["Ga", 0.5063, 0.0048, 0.9984], ["Ga", 0.6769, 0.3371, 0.9975], ["Ga", 0.8354, 0.6731, 0.9984], ["Ga", 0.8407, 0.1718, 0.0006], ["N", 0.172, 0.6674, 0.0141], ["N", 0.3388, 0.0016, 0.0129], ["N", 0.1659, 0.1621, 0.0139], ["N", 0.3365, 0.4992, 0.016], ["N", 0.5003, 0.8332, 0.0116], ["N", 0.5039, 0.331, 0.0113], ["N", 0.6713, 0.6737, 0.0146], ["N", 0.8348, 0.0014, 0.0133], ["N", 0.6708, 0.1686, 0.0131], ["N", 0.8362, 0.5064, 0.0134], ["N", 0.0086, 0.8352, 0.0132], ["N", 0.007, 0.339, 0.0152], ["Ga", 0.1674, 0.667, 0.0553], ["Ga", 0.3343, 0.0002, 0.0543], ["Ga", 0.1663, 0.1648, 0.0551], ["Ga", 0.3338, 0.5004, 0.0562], ["Ga", 0.5009, 0.8339, 0.054], ["Ga", 0.5009, 0.3322, 0.0539], ["Ga", 0.6683, 0.6688, 0.055], ["Ga", 0.8333, 1.0, 0.0544], ["Ga", 0.6669, 0.1671, 0.0543], ["Ga", 0.8327, 0.5012, 0.0545], ["Ga", 0.0009, 0.8333, 0.0544], ["Ga", 0.0004, 0.3339, 0.0558], ["N", 0.0, 0.5, 0.0684], ["N", 0.1667, 0.8333, 0.0684], ["N", 0.0, 0.0, 0.0684], ["N", 0.1667, 0.3333, 0.0684], ["N", 0.3333, 0.6667, 0.0684], ["N", 0.3333, 0.1667, 0.0684], ["N", 0.5, 0.5, 0.0684], ["N", 0.6667, 0.8333, 0.0684], ["N", 0.5, 0.0, 0.0684], ["N", 0.6667, 0.3333, 0.0684], ["N", 0.8333, 0.6667, 0.0684], ["N", 0.8333, 0.1667, 0.0684], ["Ga", 0.0, 0.5, 0.1097], ["Ga", 0.1667, 0.8333, 0.1097], ["Ga", 0.0, 0.0, 0.1097], ["Ga", 0.1667, 0.3333, 0.1097], ["Ga", 0.3333, 0.6667, 0.1097], ["Ga", 0.3333, 0.1667, 0.1097], ["Ga", 0.5, 0.5, 0.1097], ["Ga", 0.6667, 0.8333, 0.1097], ["Ga", 0.5, 0.0, 0.1097], ["Ga", 0.6667, 0.3333, 0.1097], ["Ga", 0.8333, 0.6667, 0.1097], ["Ga", 0.8333, 0.1667, 0.1097], ["N", 0.1667, 0.6667, 0.1232], ["N", 0.3333, 1.0, 0.1232], ["N", 0.1667, 0.1667, 0.1232], ["N", 0.3333, 0.5, 0.1232], ["N", 0.5, 0.8333, 0.1232], ["N", 0.5, 0.3333, 0.1232], ["N", 0.6667, 0.6667, 0.1232], ["N", 0.8333, 1.0, 0.1232], ["N", 0.6667, 0.1667, 0.1232], ["N", 0.8333, 0.5, 0.1232], ["N", 0.0, 0.8333, 0.1232], ["N", 1.0, 0.3333, 0.1232], ["Ga", 0.1667, 0.6667, 0.1646], ["Ga", 0.3333, 1.0, 0.1646], ["Ga", 0.1667, 0.1667, 0.1646], ["Ga", 0.3333, 0.5, 0.1646], ["Ga", 0.5, 0.8333, 0.1646], ["Ga", 0.5, 0.3333, 0.1646], ["Ga", 0.6667, 0.6667, 0.1646], ["Ga", 0.8333, 1.0, 0.1646], ["Ga", 0.6667, 0.1667, 0.1646], ["Ga", 0.8333, 0.5, 0.1646], ["Ga", 0.0, 0.8333, 0.1646], ["Ga", 1.0, 0.3333, 0.1646], ["N", 0.0, 0.5, 0.1781], ["N", 0.1667, 0.8333, 0.1781], ["N", 0.0, 0.0, 0.1781], ["N", 0.1667, 0.3333, 0.1781], ["N", 0.3333, 0.6667, 0.1781], ["N", 0.3333, 0.1667, 0.1781], ["N", 0.5, 0.5, 0.1781], ["N", 0.6667, 0.8333, 0.1781], ["N", 0.5, 0.0, 0.1781], ["N", 0.6667, 0.3333, 0.1781], ["N", 0.8333, 0.6667, 0.1781], ["N", 0.8333, 0.1667, 0.1781], ["Ga", 0.0, 0.5, 0.2194], ["Ga", 0.1667, 0.8333, 0.2194], ["Ga", 0.0, 0.0, 0.2194], ["Ga", 0.1667, 0.3333, 0.2194], ["Ga", 0.3333, 0.6667, 0.2194], ["Ga", 0.3333, 0.1667, 0.2194], ["Ga", 0.5, 0.5, 0.2194], ["Ga", 0.6667, 0.8333, 0.2194], ["Ga", 0.5, 0.0, 0.2194], ["Ga", 0.6667, 0.3333, 0.2194], ["Ga", 0.8333, 0.6667, 0.2194], ["Ga", 0.8333, 0.1667, 0.2194], ["N", 0.1667, 0.6667, 0.2329], ["N", 0.3333, 1.0, 0.2329], ["N", 0.1667, 0.1667, 0.2329], ["N", 0.3333, 0.5, 0.2329], ["N", 0.5, 0.8333, 0.2329], ["N", 0.5, 0.3333, 0.2329], ["N", 0.6667, 0.6667, 0.2329], ["N", 0.8333, 1.0, 0.2329], ["N", 0.6667, 0.1667, 0.2329], ["N", 0.8333, 0.5, 0.2329], ["N", 0.0, 0.8333, 0.2329], ["N", 1.0, 0.3333, 0.2329], ["H", 0.3333, 1.0, 0.2545], ["H", 0.1667, 0.1667, 0.2545], ["H", 0.3333, 0.5, 0.2545], ["H", 0.5, 0.8333, 0.2545], ["H", 0.6667, 0.6667, 0.2545], ["H", 0.6667, 0.1667, 0.2545], ["H", 0.8333, 0.5, 0.2545], ["H", 0.0, 0.8333, 0.2545], ["H", 1.0, 0.3333, 0.2545], ["O", 0.88, 0.0545, 0.7112], ["Si", 0.1623, 0.6617, 0.6428], ["O", 0.1177, 0.8098, 0.7231], ["O", 0.6635, 0.8015, 0.8592], ["Si", 0.3449, 0.4817, 0.9524], ["O", 0.081, 0.8089, 0.8198], ["O", 0.645, 0.6009, 0.8219], ["O", 0.4535, 0.3755, 0.7228], ["O", 0.367, 0.2352, 0.6761], ["O", 0.0111, 0.2505, 0.8736], ["O", 0.2105, 0.7035, 0.7732], ["Si", 0.4278, 0.9543, 0.8454], ["O", 0.22, 0.3281, 0.9653], ["Si", 0.8726, 0.3608, 0.9493], ["Si", 0.7507, 0.9355, 0.6923], ["O", 0.7951, 0.815, 0.9086], ["Si", 0.2287, 0.643, 0.7444], ["Al", 0.4546, 0.213, 0.7086], ["O", 0.1113, 0.8216, 0.8741], ["O", 0.1652, 0.084, 0.878], ["O", 0.7914, 0.5066, 0.7365], ["Al", 0.3129, 0.4214, 0.7203], ["Al", 0.0251, 0.5162, 0.6929], ["Si", 0.5117, 0.8623, 0.7293], ["O", 0.3552, 0.8128, 0.8643], ["O", 0.9505, 0.5703, 0.8449], ["Si", 0.7019, 0.3682, 0.6658], ["O", 0.202, 0.8086, 0.6266], ["Si", 0.9855, 0.2368, 0.8382], ["O", 0.4696, 0.8539, 0.9166], ["O", 0.5685, 0.4559, 0.7761], ["O", 0.6792, 0.8183, 0.6296], ["O", 0.1072, 0.4395, 0.6735], ["O", 0.1527, 0.2906, 0.8296], ["Si", 0.6556, 0.1646, 0.7478], ["Al", 0.1706, 0.6496, 0.9454], ["O", 0.5869, 0.0326, 0.7251], ["O", 0.4942, 0.5374, 0.9661], ["O", 0.4285, 0.4637, 0.6344], ["O", 0.594, 0.2106, 0.6804], ["O", 0.6115, 0.8242, 0.7108], ["Al", 0.7061, 0.9635, 0.8411], ["O", 0.9905, 0.009, 0.9601], ["O", 0.6855, 0.8804, 0.9592], ["O", 0.7327, 0.3582, 0.9603], ["O", 0.3823, 0.9059, 0.8116], ["Si", 0.3205, 0.397, 0.8334], ["O", 0.5706, 0.2464, 0.7385], ["O", 0.677, 0.3573, 0.6323], ["O", 0.8423, 0.2202, 0.6297], ["Al", 0.9222, 0.2101, 0.9077], ["O", 0.2151, 0.8165, 0.9614], ["O", 0.6388, 0.4614, 0.6782], ["Si", 0.4354, 0.5152, 0.8906], ["Al", 0.8689, 0.445, 0.8185], ["O", 0.0863, 0.2049, 0.9182], ["Al", 0.4735, 0.4255, 0.6686], ["O", 0.7636, 0.0665, 0.9151], ["O", 0.8633, 0.4141, 0.6751], ["O", 0.6082, 0.8542, 0.812], ["O", 0.6885, 0.3854, 0.8175], ["O", 0.9244, 0.3259, 0.8261], ["O", 0.1445, 0.2805, 0.7215], ["Si", 0.0489, 0.1233, 0.7115], ["O", 0.4003, 0.6344, 0.8858], ["O", 0.7015, 0.0147, 0.671], ["O", 0.2946, 0.5441, 0.7405], ["Al", 0.2718, 0.4748, 0.6525], ["O", 0.2723, 0.1019, 0.6306], ["O", 0.356, 0.0419, 0.856], ["O", 0.8813, 0.2319, 0.9644], ["Al", 0.322, 0.9684, 0.6443], ["Si", 1.0, 0.7315, 0.8487], ["Al", 0.611, 0.4255, 0.7441], ["Si", 0.5885, 0.4456, 0.8095], ["O", 0.0825, 0.0265, 0.7316], ["O", 0.832, 0.6937, 0.6324], ["O", 0.2822, 0.112, 0.96], ["O", 0.4949, 0.0393, 0.6296], ["O", 0.5995, 0.5733, 0.8861], ["O", 0.8089, 0.8437, 0.6764], ["Si", 0.3556, 0.7474, 0.8945], ["Si", 0.8915, 0.4566, 0.7509], ["O", 0.0255, 0.5262, 0.6287], ["O", 0.3242, 0.0431, 0.7187], ["O", 0.4985, 0.82, 0.7614], ["O", 0.5046, 0.0183, 0.9586], ["O", 0.8618, 0.7389, 0.8603], ["Si", 0.1782, 0.9584, 0.7389], ["Al", 0.5298, 0.9256, 0.7904], ["O", 0.1376, 0.6841, 0.6758], ["O", 0.051, 0.5353, 0.7305], ["O", 0.9624, 0.9687, 0.6306], ["O", 0.2066, 0.6658, 0.9106], ["Al", 0.1565, 0.2293, 0.883], ["O", 0.5947, 0.0295, 0.8479], ["Si", 0.2292, 0.9823, 0.8793], ["O", 0.4233, 0.3461, 0.8217], ["Al", 0.5729, 0.0511, 0.6649], ["O", 0.3362, 0.777, 0.7206], ["O", 0.3821, 0.5612, 0.829], ["O", 0.2967, 0.9931, 0.9104], ["Al", 0.204, 0.8337, 0.7945], ["O", 0.1953, 0.9548, 0.6709], ["O", 0.2942, 0.6361, 0.6345], ["Al", 0.6175, 0.9651, 0.9351], ["Si", 0.7395, 0.7336, 0.879], ["O", 0.0945, 0.1257, 0.6774], ["O", 0.3628, 0.4811, 0.684], ["O", 0.3983, 0.9248, 0.6739], ["Al", 0.3347, 0.9862, 0.9445], ["O", 0.9275, 0.4931, 0.7829], ["O", 0.9138, 0.3588, 0.9173], ["O", 0.8197, 0.2868, 0.7437], ["O", 0.1388, 0.3446, 0.63], ["Al", 0.5602, 0.6907, 0.8273], ["Al", 0.8254, 0.8538, 0.9439], ["Al", 0.1469, 0.1543, 0.9475], ["O", 0.2914, 0.5956, 0.9613], ["O", 0.0109, 0.5158, 0.9621], ["Al", 0.9858, 0.3518, 0.6455], ["O", 0.3605, 0.4431, 0.9205], ["Al", 0.2521, 0.8639, 0.6979], ["Si", 0.2154, 0.1068, 0.6637], ["O", 0.3244, 0.3788, 0.8704], ["Si", 0.8218, 0.8301, 0.6426], ["O", 0.8808, 0.0718, 0.8349], ["O", 0.8315, 0.7251, 0.9632], ["O", 0.2162, 0.9606, 0.7712], ["O", 0.624, 0.0972, 0.7785]]}, "definitions": "The barrier for holes is the channel's valence edge less the insulator's, and that for electrons is the insulator's conduction edge less the channel's. By our own rule, the glass's valence edge passes over one filled level for every 20 anions, which in oxides usually puts it 0.2 to 0.7 eV under the highest, and with nitrogen can put it further. Its conduction edge passes over up to as many empty levels that are spread over fewer than ten atoms.", "run_times": ["r²SCAN and HSE06 on the channel's crystal (4 atoms): 11 s on 16 vCPUs (Intel Xeon).", "melt, quench and vibrations of the glass with PET-MAD, 6 runs (121 atoms): 1,973 to 2,787 s each on 4 vCPUs (AMD EPYC).", "r²SCAN relaxation of the glass in the DFT code, 6 runs (121 atoms): 88 to 274 s each on 16 vCPUs (AMD EPYC).", "levels of the glass in the DFT code, once with HSE06 and twice with dielectric-dependent PBE0, 6 runs (121 atoms): 221 to 248 s each on 16 vCPUs (AMD EPYC).", "melt and quench of the insulator on the channel with PET-MAD, 10 runs (298 atoms): 696 to 2,101 s each on 16 vCPUs (AMD EPYC, Intel Xeon).", "r²SCAN relaxation of the stack in the DFT code, 10 runs (388 atoms): 343 to 604 s each on 16 vCPUs (AMD EPYC, Intel Xeon)."]}